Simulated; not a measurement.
{"series": "Ir(hfac)(CO)2* → Ir(CF3C(O)CC(CF3)O)(CO)2* + H* (hfac is hexafluoroacetylacetonate, C5HO2F6), on the clean faces of conductors", "what_changes": "the face", "about": "These values are gathered from the members' own records, and the series may have further members that aren't given here. A pair of members is compared in the methods that have both. The methods disagree on it if two put it in opposite orders, each by more than any stated margin, and it's otherwise too close to tell if one is within that margin. Signs are counted likewise. A percentage is null where the mean size is within the margin. Agreement between methods doesn't show that they're right.", "quantities": [{"quantity": "the reaction's energy, in eV", "methods_and_checks": ["Plane-wave PAW DFT. rev-vdW-DF2 made the structures and vibrations, from starts that learned potentials proposed, and r²SCAN+rVV10, optB88-vdW and RPBE are single points on those structures. optB88-vdW is close kin to rev-vdW-DF2, so their agreement shows little, and RPBE has no dispersion, so it binds large fragments too weakly. A star marks what is adsorbed. Each fragment is alone in its cell on a clean face, where a film that grows is crowded and rough. Energies are electronic, with no zero-point energy unless they say so. Against 9 binding energies of H, O and small molecules on Ru, Rh and Ir, derived from measurements, the mean absolute error was 0.33 eV (29% of the mean size) in rev-vdW-DF2, 0.49 (43%) in r²SCAN+rVV10, 0.33 (29%) in optB88-vdW and 0.29 (25%) in RPBE. In rev-vdW-DF2, all of them were too strong. RPBE's error is mostly that of NH₃ and two alkanes, which it binds too weakly or not at all. In rev-vdW-DF2, 7 differences between them of over 0.2 eV (0.61 on average) were 25% off, and 100% had the right sign. So rev-vdW-DF2 missed our pass mark (0.2 eV and 25%, with differences under 50% off and 85% right in sign). Trends between faces are barely tested. No measured case had a halogen, a precursor or a large ligand, or was on Mo or a compound. In all 26 whole reactions that were checked against tabulated enthalpies (of metal halides, carbonyls and RuO₄), all four methods put the way from the gaseous precursor to the film too far uphill, by a mean 1.6 to 1.9 eV a molecule (47% to 57% of the mean size). Their spread doesn't show this error, and how it's shared among the steps is unknown."], "members": [{"member": "Ir(100)", "r²SCAN+rVV10": -0.55, "optB88-vdW": -0.33, "RPBE": -0.29}, {"member": "Ir(111)", "rev-vdW-DF2": -0.1, "r²SCAN+rVV10": -0.16, "optB88-vdW": 0.01, "RPBE": -0.15}, {"member": "Ir(211)", "rev-vdW-DF2": -0.13, "r²SCAN+rVV10": -0.19, "optB88-vdW": -0.03, "RPBE": -0.15}]}, {"quantity": "the barrier, as the rise from the reactants to the highest of them, the top and the products, in eV", "methods_and_checks": ["Plane-wave PAW DFT. rev-vdW-DF2 made the structures and vibrations, from starts that learned potentials proposed, and r²SCAN+rVV10, optB88-vdW and RPBE are single points on those structures. optB88-vdW is close kin to rev-vdW-DF2, so their agreement shows little, and RPBE has no dispersion, so it binds large fragments too weakly. A star marks what is adsorbed. Each fragment is alone in its cell on a clean face, where a film that grows is crowded and rough. Energies are electronic, with no zero-point energy unless they say so. Against 15 barriers of small molecules on Ru, Rh, Ir and NiAl, derived from measurements (three are those of functionals that match molecular beams, one of them RPBE), the mean absolute error was 0.41 eV (46% of the mean size) in rev-vdW-DF2, 0.50 (55%) in r²SCAN+rVV10, 0.35 (39%) in optB88-vdW and 0.16 (18%) in RPBE. On average rev-vdW-DF2 put the 7 from the gas 0.56 eV (77%) too low, the 5 splittings on the surface 0.29 eV (31%) too low and the 3 recombinations 0.28 eV (22%) too high. In rev-vdW-DF2, 29 differences between them of over 0.2 eV (0.87 on average) were 58% off, and 86% had the right sign. So rev-vdW-DF2 missed our pass mark (0.2 eV and 25%, with differences under 50% off and 85% right in sign). RPBE met it. Trends between faces are barely tested. No measured case had a halogen, a precursor or a large ligand, or was on Mo or a silicide. In all 26 whole reactions that were checked against tabulated enthalpies (of metal halides, carbonyls and RuO₄), all four methods put the way from the gaseous precursor to the film too far uphill, by a mean 1.6 to 1.9 eV a molecule (47% to 57% of the mean size). Their spread doesn't show this error, and how it's shared among the steps is unknown."], "members": [{"member": "Ir(100)", "note": "On PET-MAD the molecule broke as it landed in 66 of 112 tries, so it probably also has a faster way to split than this one.", "r²SCAN+rVV10": 0.55, "optB88-vdW": 0.74, "RPBE": 0.83}, {"member": "Ir(111)", "rev-vdW-DF2": 1.06, "r²SCAN+rVV10": 1.05, "optB88-vdW": 1.18, "RPBE": 1.0}, {"member": "Ir(211)", "rev-vdW-DF2": 1.58, "r²SCAN+rVV10": 1.57, "optB88-vdW": 1.64, "RPBE": 1.69}]}]}